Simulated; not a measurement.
{"film": "amorphous InGaZnO₄ of low density (5.53 g/cm³)", "defect": "one added H", "method": "Plane-wave PAW DFT in VASP 6.6.1, with the potentials In_d, Ga_d_GW, Zn, O and H, at 450 eV, in a periodic amorphous cell of about 72 metal atoms, made self-consistent at the one k-point (¼, ¼, ¼). Each run begins with a rough one in PBEsol, which in a charged cell gives a BRMIX warning, as it starts from neutral atoms. Every run is a single point at a structure that r²SCAN relaxed in our DFT code, in a cell that a learned potential had quenched. A defect's structure is a minimum from a search about one site. It needn't be the lowest there, nor its charge the stable one. The cell has one defect for about 100 O, and a uniform background cancels any charge. Its O are matched to the perfect film's by the least movement, which also names any vacant site, and a distance from the defect is from the nearest of that site and its H. r²SCAN and LAK are meta-GGAs, and HSE06 is a screened hybrid. A quadrupole coupling, as NMR sees it, is C_Q = eQV_zz/h, where V_zz is the largest principal value in size of the electric field gradient at the nucleus, with the atoms at rest and no spin. η is that tensor's asymmetry, from 0 to 1, and near 1 the sign of C_Q means little. Q is 2.85783 for ²H, −25.58 for ¹⁷O, 772 for ¹¹⁵In, 107 for ⁷¹Ga and 122 for ⁶⁷Zn, in mb (Pyykkö, Mol. Phys. 116, 1328, 2018), the last good to 8%. The cores are frozen, so their polarisation is left out. The atoms described are any H, any hydroxyl's O, the nearest metal to any H on metal and, where electrons are trapped, the nearby metal or pair of metals whose spheres gain most s electrons in r²SCAN. Beside an H, those must also match the metals that hold the electrons in our DFT code. If that leaves no O or no metal, the most changed one is added, which is that within 4 Å whose 1s level the defect moves most, up or down. In, Ga and Zn count as bonded to O within 2.65, 2.35 and 2.5 Å, and to H within 2.45, 2.2 and 2.25, and H to O within 1.3.", "film's_making": "The film is modelled by 8 cubic, periodic and stoichiometric cells of 168 atoms, with no surface and no hydrogen of their own. A learned potential cooled each from a melt, at 10 K/ps from 1,900 to 700 K, in a swollen box that it then released, which left it less dense, with wider voids. r²SCAN relaxed the cells to zero pressure, though a cube keeps a shear stress of about 1 GPa, and aged them: it put a vacancy (neutral, and +2) or a proton at each O, or a hydride beside each metal atom, relaxed, undid that and relaxed again, and kept any form that was over 0.04 eV lower with no O–O or metal–metal bond. A wider search can still find lower ones. A sputtered or ALD film isn't made so, and its structure may differ.", "known_errors": "Against PySCF's r²SCAN with all electrons in 11 small molecules, the gradients at In, Ga and Zn were on average 10 to 12% too small with the usual potentials, and 2 to 4% with semicore ones, which free the next s and p shells. With either they were about 4% too small at O, and 3% too large at H. In four cells of amorphous InGaZnO₄, semicore potentials raised In's by 10%, Ga's by 9% and Zn's by 4%. No value here is corrected for that. In five defects' cells with the usual potentials, a cutoff of 600 eV or four k-points moved an element's in r²SCAN by under 1% on average. No larger cell was tried, and no second code has repeated a film.", "lab_check": "Against seven measured couplings of Zn, Ga and O in crystalline oxides and hydroxides, r²SCAN's median miss was 20%, which misses our bar of 15%, LAK's 20% and HSE06's 18%. r²SCAN's were 20 to 26% too small at three Ga, 43% at the one Zn, and up to 17% too large at three O. With semicore potentials, which we tried afterwards, its median miss was 18%. We found none at In or H, or in a film.", "series": "Quadrupole couplings: added H atoms in amorphous InGaZnO₄ of low density (5.53 g/cm³)", "cell": {"name": "cell 5, site 99", "atoms_with_no_defect": "In24 Ga24 Zn24 O96", "side_Å": 13.09, "film's_density_g/cm³": 5.53}, "charge": "+1", "hydrogen_is": "a hydroxyl", "atoms_within_4_Å_of_the_defect_or_described_below,_by_their_numbers_in_this_cell,_xyz_in_Å": "H 168: 0.00 0.00 0.00; O 85: -0.25 -0.89 0.26; O 125: 2.37 -0.43 0.66; In 20: 0.87 -1.32 2.10; Zn 50: -0.69 -0.13 -2.60; In 5: -2.29 -1.55 0.15; O 124: 0.99 -1.20 -2.30; O 83: -2.89 0.54 0.36; O 80: -1.16 1.69 -2.18; Ga 35: -2.22 1.90 -0.69; In 16: 2.70 -0.23 -1.42; In 2: 0.90 -2.82 -0.81; O 140: -2.14 -1.26 -2.00; O 109: -1.27 3.16 0.30; O 99: -0.18 -0.28 3.51; Zn 55: 0.14 3.15 1.65; O 131: 1.11 -3.21 1.20; O 141: 2.71 1.82 -1.57; O 135: 1.50 2.18 2.51; O 117: -1.79 -2.49 2.08; O 81: -1.13 -3.52 -0.83", "nuclei": [{"nucleus": "²H of atom 168", "is": "a hydroxyl's H", "neighbours_(and_how_many_O_each_metal_has)": "nearest O at 0.964 and 2.50 Å; its O has In at 2.15 Å (6 O), In at 2.19 Å (6 O), In at 2.48 Å (6 O)", "C_Q_MHz": {"r²SCAN": 0.309, "LAK": 0.309, "HSE06": 0.31}, "η": {"r²SCAN": 0.03, "LAK": 0.03, "HSE06": 0.03}}, {"nucleus": "¹⁷O of atom 85", "is": "a hydroxyl's O", "neighbours_(and_how_many_O_each_metal_has)": "In at 2.15 Å (6 O), In at 2.19 Å (6 O), In at 2.48 Å (6 O); H at 0.964 Å", "from_the_defect_Å": 0.96, "in_the_perfect_film": "In at 2.08 Å (6 O), In at 2.12 Å (5 O), In at 2.22 Å (6 O)", "moved_from_there_Å": 0.27, "in_the_perfect_film_in_r²SCAN": {"C_Q_MHz": 2.18, "η": 0.39}, "C_Q_MHz": {"r²SCAN": -7.44, "LAK": -7.7, "HSE06": -7.42}, "η": {"r²SCAN": 0.35, "LAK": 0.3, "HSE06": 0.38}}, {"nucleus": "¹¹⁵In of atom 5", "is": "the most changed metal within 4 Å", "neighbours": "O at 2.09, 2.15, 2.17, 2.19, 2.20 and 2.49 Å; nearest metal In at 3.25 Å", "from_the_defect_Å": 2.77, "in_the_perfect_film": "O at 2.08, 2.10, 2.19, 2.20, 2.21 and 2.56 Å; nearest metal In at 3.26 Å", "moved_from_there_Å": 0.07, "in_the_perfect_film_in_r²SCAN": {"C_Q_MHz": -289, "η": 0.75}, "C_Q_MHz": {"r²SCAN": -199, "LAK": 197, "HSE06": -210}, "η": {"r²SCAN": 0.99, "LAK": 0.99, "HSE06": 0.99}}], "other_atoms_within_4_Å": {"columns": "the atom (and its neighbours), its distance from the defect in Å, C_Q in MHz in the perfect film in r²SCAN, the same here in r²SCAN, LAK and HSE06, and η here in r²SCAN", "rows": ["O 125 (In2Ga) 2.50 5.26 5.30 4.93 5.54 0.60", "In 20 (6 O, was 5 O) 2.63 -250 -280 -278 -294 0.78", "Zn 50 (4 O) 2.69 17.6 12.3 12.5 12.7 0.91", "O 124 (In3Zn) 2.78 1.52 1.91 1.81 2.03 0.27", "O 83 (InGa2) 2.97 5.85 5.96 5.47 6.21 0.47", "O 80 (InGaZn) 2.99 5.20 5.15 4.75 5.39 0.69", "Ga 35 (4 O) 3.00 -15.5 -13.5 -13.6 -14.2 0.37", "In 16 (5 O) 3.06 235 -227 -224 -245 0.62", "In 2 (6 O) 3.07 -146 -151 -150 -159 0.17", "O 140 (In2Zn2) 3.18 1.70 1.41 1.33 1.42 0.54", "O 109 (GaZn2) 3.42 3.48 3.74 3.51 3.86 0.48", "O 99 (In2Ga) 3.53 5.93 5.62 5.20 5.90 0.25", "Zn 55 (4 O) 3.56 -28.4 -27.2 -27.3 -28.7 0.61", "O 131 (In3Zn) 3.61 2.27 2.75 2.54 2.94 0.73", "O 141 (InZn2) 3.63 -5.19 -5.11 4.73 -5.38 0.96", "O 135 (GaZn2) 3.65 4.91 4.93 4.55 5.14 0.42", "O 117 (In4) 3.71 -1.69 1.61 1.55 1.64 0.71", "O 81 (In4) 3.79 2.18 1.61 1.49 1.73 0.73"]}, "run_times": ["r²SCAN ground state, with core levels and field gradients, in VASP, 2 runs (168 to 169 atoms): 653 to 741 s each on 16 vCPUs (AMD EPYC, Intel Xeon).", "LAK ground state, with core levels and field gradients, in VASP (169 atoms): 856 s on 16 vCPUs (AMD EPYC).", "HSE06 ground state, with core levels and field gradients, in VASP (169 atoms): 3,013 s on 16 vCPUs (AMD EPYC)."]}